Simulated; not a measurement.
{"formula": "Na3AgO2", "space_group": "Ibam", "property": "point defect", "of": {"defect": "N on O's site"}, "method": {"name": "HSE06 supercell at one k-point, with the atoms held where r²SCAN left them after a search in PBEsol, and corrected for its size", "program": "VASP 6.6.1, with our DFT code for the band gap and the permittivities, and pydefect 0.10.1 for the correction"}, "notes": ["Charges from +1 to −1 were calculated, in a supercell of 60 atoms whose images lie 10.2 Å apart. There, at one mean-value k-point, away from Γ, VASP relaxed nine defect structures with PBEsol, and then, with r²SCAN, the best at each charge that the defect held. A relaxation stops, often at its first step in the second functional, once it is predicted to gain under 4 meV more in the first or 8 meV in the second, and that gain is counted. One that runs out of steps may have up to 50 meV left. The size correction (after Kumagai and Oba) uses a static permittivity of 6.8 to 7.1 by axis.", "Only the nearest neighbours are listed, so longer bonds may be left out.", "The remaining notes are on the crystal's structure and ground state.", "r²SCAN puts Cu's and Ag's filled d levels too high, so such a compound's gap is typically 0.8 to 1.5 eV too narrow, and can close."], "caution": "The crystal's structure or ground state is in some doubt; see the notes after the results.", "structure": {"cell": {"a": 5.432, "b": 10.843, "c": 5.882}, "sites": [["Na", "4a", 0, 0, 0.25], ["Na", "8g", 0, 0.2604, 0.25], ["Ag", "4d", 0.5, 0, 0], ["O", "8j", 0.2258, 0.1353, 0]], "relaxed_in": "r²SCAN", "starting_structure": "a measured one from the Crystallography Open Database"}, "values": {"host_band_gap_eV": 2.28, "stable_charges": [0, -1], "transition_levels": [{"charges": "0/-1", "above_valence_band_eV": 1.7, "below_conduction_band_eV": 0.58}]}, "ground_state": {"method": "r²SCAN", "program": "our DFT code", "energy_above_hull_meV_per_atom": 0, "magnetic_order": "none"}, "notes_on_the_results": {"notes": ["VASP then ran HSE06 on three of the defect's structures and on the perfect cell, with the atoms held. Those are the states that were stable in r²SCAN or might become so, and the hybrid hasn't tested any other charge. The valence-band top is the perfect cell's highest level, moved by r²SCAN's step from its k-point to the true top, and the gap of 2.3 eV is HSE06's by our DFT code.", "As the Fermi level rises through the gap, the defect's charge goes from 0 to −1. (0/−1) lies 1.70 eV above the valence-band top and 0.58 eV below the conduction-band bottom. No positive state was found to be stable in the gap (though the crossing (+1/0) lies only 0.08 eV inside the valence band).", "Counting from the valence-band top, the study from r²SCAN's energies, in the same gap, has (0/−1) at 1.61 eV.", "At a charge of −1, it has 1 Ag at 2.03 Å and 6 Na at 2.37 to 2.42 Å, where O had 1 Ag at 2.09 Å and 6 Na at 2.35 to 2.41 Å. At a charge of 0, with one unpaired electron and 83% of the atoms' spin on one N, it has 1 Ag at 2.05 Å and 6 Na at 2.43 to 2.48 Å, where O had 1 Ag at 2.09 Å and 6 Na at 2.35 to 2.41 Å.", "The remaining notes are on the crystal's structure and ground state.", "Learned potentials relaxed some other structures of this formula and put them higher, and DFT didn't calculate them, so one may still be lower."], "on_the_method": {"known_error": "Only two deep acceptors' levels were checked, which were 0.06 and 0.13 eV deeper than measured."}}, "run_times": {"this_property": ["Our DFT code, r²SCAN single point (12 atoms, 72 k-points): 8 s on 4 vCPUs (AMD EPYC).", "Our DFT code, HSE06 single point with band energies (12 atoms, 75 k-points, bands at 1 k-point): 37 s on 16 vCPUs (AMD EPYC).", "Our DFT code, r²SCAN single point with band energies (12 atoms, 135 k-points, bands at 4 k-points): 12 s on 4 vCPUs (AMD EPYC).", "Our DFT code, r²SCAN DFPT Γ-point phonons, permittivity and Born charges with their ground state (12 atoms, 96 k-points, further k-points of its own for the field's response): 38 s on 16 vCPUs (AMD EPYC).", "pydefect, finite-size charge corrections, 11 runs: 2 s each on 4 vCPUs, summing to 22 s.", "Its runs, timed or not, include those on the perfect crystal, and the semilocal search for the defect's structures."]}}